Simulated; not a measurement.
{"material": "amorphous SiO₂/largely crystalline HfO₂ with an oxide layer of 50% Dy and 50% La, at 3.6×10¹⁴ cations/cm²", "family": "thinner and thicker dipole layers between amorphous silica and largely crystalline hafnia", "design": {"dopant": "La", "codopant": "Dy", "share": 50, "cations": 4}, "added_cations_1e14_per_cm2": {"Dy": 1.81, "La": 1.81}, "method": "Learned potentials made this structure. NEP89 quenched the two films, and PET-MAD relaxed them, and then, with every mass set to 25 u, melted the middle of the stack at 5000 K, held it at 3200 K for 4.5 ps, cooled it to 1400 K in 9 ps and then to 100 K, and relaxed it. r²SCAN in our DFT code at 500 eV (PAW, Γ point, dipole correction) then relaxed it for up to 12 steps, towards 0.12 eV/Å. Atoms tagged 0 stayed where the potentials put them, and those tagged 2 moved as one body. The undoped stacks' and crystalline oxides' values were calculated beforehand in our DFT code, with the same PAW files. A threshold shift is the vacuum step of a blank, which is the same stack with a layer of HfO₂, less this stack's. The learned potential is poor for open 4f shells, so it melted Y in place of Dy, and only the DFT relaxation tells the two apart. There Dy is trivalent, with its 4f electrons held in the core, so their levels are left out of the gap. The blank's layer has as many cations as this one. What HSE06 adds to the blank is taken from a blank with eight. No cell was tested for whether bonds still join the silica to the hafnia.", "check_against_measurements": "At this dose the method failed its check. With La, Al and Y, mean shifts from the blank were 0.165 V off, where predicting no shift gives 0.166, though the three came out in the measured order. From the stack with no layer, which wasn't the check's zero, they were 0.05 V off. The measured values were interpolated or scaled from other doses, and the other elements and quantities are unchecked at this one. Measured with Dy alone, in other stacks: about −0.25 V from a 1 nm cap, of which an unknown share reached the interface (Van Elshocht et al., Journal of Vacuum Science and Technology B 27, 209, 2009). Measured with La alone, in other stacks: −55 mV for each 10¹⁴/cm² (Suarez-Segovia et al., IEEE Electron Device Letters), and −0.35 V from a cap of unknown dose (Sato et al., VLSI Symposium 2008).", "limits": "There is no silicon channel, gate metal or fixed charge, and the layer was put at the interface by hand. The potentials have no explicit long-range electrostatics. PET-MAD's energies favour large dipoles more than r²SCAN's do, so it probably exaggerates differences between layers. The slab's free faces can set its gap. The melt's height is fixed by an assumed volume for each oxide, which the added thickness mostly repeats.", "note": "This is one small glass. Its step scatters from glass to glass by 0.6 to 1.2 V, depending on the layer, so only the mean of many is a prediction. A state's shares are as our DFT code divides it among the atoms, and another division would give other shares.", "caution": "Some of these results are doubtful; see the notes after them.", "zero_of_the_shifts": "The blank only adds HfO₂ to HfO₂, which should shift nothing, yet its vacuum step lies 0.21 ± 0.05 V from that of the stack with no layer, for an unknown cause. So the zero of these shifts is unsure by about that much, and those from the blank were mostly more negative than the measured ones.", "threshold_shift_of_all_cells_V": {"mean": -0.312, "standard_error": 0.072, "cells": 128, "mean_from_the_stack_with_no_layer": -0.099}, "r2SCAN": {"vacuum_step_hafnia_less_silica_eV": -1.225, "slab_gap_eV": 3.954, "highest_filled_state_shares": {"Si": 0.0, "O": 0.91, "Hf": 0.02, "La": 0.05, "Dy": 0.01}, "lowest_empty_state_shares": {"Si": 0.0, "O": 0.39, "Hf": 0.61, "La": 0.0, "Dy": 0.0}, "threshold_shift_V": -0.035, "largest_force_left_eV_per_angstrom": 1.254, "dopants": {"Dy": {"effective_coordination_number": 4.82, "oxygen_bond_angstrom": 2.22, "share_of_its_oxygens_on_Si": 0.4, "share_of_its_oxygens_on_Hf": 0.5}, "La": {"effective_coordination_number": 5.26, "oxygen_bond_angstrom": 2.438, "share_of_its_oxygens_on_Si": 0.18, "share_of_its_oxygens_on_Hf": 0.73}}, "Si_O_Si_bridges": 46, "oxygens_on_one_Si": 4, "O_O_bonds": 0}, "structure_from_the_learned_potentials": {"cell_angstrom": [10.5, 10.5, 28.0], "elements": "Si O Si O O O O O O Si O O O O Si Si O Si O Si O O O O Si O Si Si O O Si O O Si Si Si O O O Si O Si O O O Si Si Si Si O O O O O O O O O O O Si Si O O Si O O Si O O O O O O O Hf Hf O O Hf O O O Hf O O Hf O Hf O O Hf O Hf O O Hf Hf O O Hf O O Hf O O O O Hf Hf Hf O O O O O Hf O Hf O O O O O O O O Hf Hf O O O Hf Hf Hf O O O O O O Hf Hf O La Dy O O O O La Dy O O", "tags": "0001010000110101000111100111100111110110010100100001100100011101111000111121211111212121212121111122121121212222111221222221121112212212122212221111111111", "positions_angstrom": [[9.522, 5.212, 6.392], [1.116, 10.161, 7.602], [8.882, 2.516, 6.385], [1.261, 10.332, 11.986], [2.77, 6.05, 5.56], [8.166, 3.026, 12.41], [8.828, 3.955, 5.608], [6.67, 3.954, 8.958], [2.35, 8.626, 5.677], [1.227, 9.735, 6.013], [0.303, 7.47, 12.895], [8.476, 8.348, 12.435], [7.623, 1.512, 6.118], [4.692, 7.948, 10.272], [9.323, 7.994, 6.332], [3.388, 4.42, 9.116], [2.025, 3.406, 5.297], [4.542, 7.228, 8.843], [2.175, 1.933, 7.348], [1.578, 1.246, 12.918], [8.592, 1.333, 10.412], [0.782, 1.945, 9.469], [2.108, 2.238, 11.741], [5.944, 7.46, 8.024], [6.15, 8.318, 6.644], [3.574, 9.642, 11.616], [9.563, 7.096, 12.009], [10.461, 8.206, 9.374], [2.654, 0.24, 9.567], [8.635, 5.38, 7.76], [1.447, 2.0, 5.89], [7.336, 9.532, 10.389], [6.168, 2.148, 10.873], [7.278, 9.378, 11.989], [9.119, 4.194, 11.729], [1.235, 3.016, 10.64], [1.71, 0.561, 5.17], [4.229, 3.08, 9.439], [5.925, 8.709, 12.498], [3.375, 7.465, 6.128], [9.518, 6.581, 5.549], [7.555, 1.756, 11.59], [7.717, 8.217, 6.224], [4.305, 5.704, 9.388], [3.365, 7.484, 7.753], [2.111, 4.739, 6.273], [2.215, 9.729, 10.768], [8.258, 4.146, 8.735], [6.875, 0.624, 7.284], [3.033, 4.495, 7.569], [9.944, 7.774, 7.838], [7.423, 0.438, 12.564], [0.112, 3.642, 11.633], [5.924, 9.937, 6.736], [8.842, 2.826, 7.983], [9.9, 9.685, 9.75], [4.935, 7.755, 5.673], [0.576, 4.932, 6.772], [10.242, 9.147, 5.643], [1.5, 8.445, 9.979], [8.49, 10.408, 9.654], [5.77, 2.678, 9.382], [5.98, 1.523, 8.277], [9.761, 7.138, 10.387], [4.441, 8.3, 11.859], [8.781, 4.417, 10.188], [8.611, 9.803, 14.833], [1.67, 0.915, 8.5], [10.326, 1.927, 6.013], [8.086, 10.448, 8.129], [2.034, 4.271, 9.994], [3.727, 7.447, 12.968], [8.774, 3.356, 18.564], [0.148, 1.233, 13.684], [1.487, 4.58, 22.826], [3.268, 2.644, 15.418], [8.493, 6.025, 21.296], [10.42, 1.026, 16.919], [6.863, 9.006, 17.393], [10.353, 7.29, 18.672], [4.965, 8.856, 18.955], [1.528, 0.856, 19.106], [6.736, 2.189, 20.82], [10.213, 1.944, 18.691], [1.481, 2.136, 22.763], [5.111, 9.508, 15.427], [3.236, 3.432, 22.402], [1.446, 8.632, 18.9], [6.737, 3.439, 22.406], [1.238, 3.33, 18.555], [4.99, 9.83, 22.822], [3.09, 2.244, 18.702], [10.234, 7.432, 20.805], [3.252, 7.709, 18.672], [8.465, 0.936, 19.209], [9.995, 8.68, 17.359], [8.368, 4.839, 17.28], [5.14, 10.205, 17.308], [6.74, 10.159, 21.009], [8.493, 9.837, 22.82], [6.883, 2.205, 18.619], [3.24, 4.903, 21.01], [1.779, 3.865, 15.667], [1.128, 9.829, 17.219], [10.237, 10.158, 20.998], [1.586, 6.14, 19.165], [3.235, 2.182, 20.814], [8.572, 3.787, 15.712], [4.991, 0.773, 21.3], [10.24, 8.686, 22.388], [1.488, 0.77, 21.287], [10.229, 2.186, 20.808], [2.784, 1.346, 13.979], [6.622, 1.195, 16.947], [1.41, 9.176, 15.343], [8.489, 2.144, 22.772], [4.991, 6.021, 21.299], [4.804, 3.828, 15.378], [3.242, 8.684, 22.392], [6.751, 7.437, 20.814], [3.244, 7.43, 20.81], [3.242, 10.155, 21.002], [4.984, 4.582, 22.83], [4.985, 1.272, 19.096], [3.41, 1.314, 16.931], [1.49, 7.389, 22.758], [4.985, 6.285, 18.945], [5.038, 5.227, 16.792], [1.679, 4.909, 17.363], [8.5, 7.393, 22.771], [6.74, 4.909, 21.017], [5.1, 6.699, 15.431], [8.488, 0.777, 21.294], [1.49, 6.016, 21.292], [6.605, 7.536, 18.701], [4.983, 2.139, 22.776], [8.458, 6.51, 19.155], [4.996, 7.39, 22.769], [8.49, 4.587, 22.827], [10.239, 4.903, 21.006], [6.995, 6.346, 17.004], [6.746, 8.687, 22.398], [10.236, 3.433, 22.398], [1.491, 9.83, 22.813], [8.657, 1.559, 15.264], [10.443, 9.406, 13.816], [10.282, 5.748, 17.263], [8.922, 5.641, 12.428], [3.577, 3.964, 17.792], [3.028, 6.452, 16.965], [6.981, 8.141, 15.246], [3.438, 8.044, 15.099], [3.212, 9.184, 17.22], [6.437, 3.992, 17.807]]}, "structure_after_r2SCAN": {"cell_angstrom": [10.5, 10.5, 28.0], "elements": "Si O Si O O O O O O Si O O O O Si Si O Si O Si O O O O Si O Si Si O O Si O O Si Si Si O O O Si O Si O O O Si Si Si Si O O O O O O O O O O O Si Si O O Si O O Si O O O O O O O Hf Hf O O Hf O O O Hf O O Hf O Hf O O Hf O Hf O O Hf Hf O O Hf O O Hf O O O O Hf Hf Hf O O O O O Hf O Hf O O O O O O O O Hf Hf O O O Hf Hf Hf O O O O O O Hf Hf O La Dy O O O O La Dy O O", "tags": "0001010000110101000111100111100111110110010100100001100100011101111000111121211111212121212121111122121121212222111221222221121112212212122212221111111111", "positions_angstrom": [[9.522, 5.212, 6.392], [1.116, 10.161, 7.602], [8.882, 2.516, 6.385], [1.264, 10.356, 11.832], [2.77, 6.05, 5.56], [8.143, 3.017, 12.374], [8.828, 3.955, 5.608], [6.67, 3.954, 8.958], [2.35, 8.626, 5.677], [1.227, 9.735, 6.013], [0.173, 7.486, 12.804], [8.125, 8.094, 12.456], [7.623, 1.512, 6.118], [4.738, 8.046, 10.191], [9.323, 7.994, 6.332], [3.384, 4.426, 9.126], [2.025, 3.406, 5.297], [4.542, 7.228, 8.843], [2.175, 1.933, 7.348], [1.845, 1.101, 12.811], [8.595, 1.319, 10.428], [0.843, 1.926, 9.518], [2.241, 2.27, 11.776], [5.944, 7.46, 8.024], [6.15, 8.318, 6.644], [3.248, 9.152, 11.724], [9.408, 7.103, 11.974], [10.374, 8.169, 9.373], [2.647, 0.118, 9.541], [8.635, 5.38, 7.76], [1.447, 2.0, 5.89], [7.372, 9.523, 10.414], [6.166, 2.085, 10.877], [7.179, 9.358, 12.01], [9.138, 4.142, 11.729], [1.284, 2.999, 10.694], [1.71, 0.561, 5.17], [4.24, 3.091, 9.435], [5.704, 8.989, 12.381], [3.375, 7.465, 6.128], [9.518, 6.581, 5.549], [7.56, 1.716, 11.62], [7.717, 8.217, 6.224], [4.274, 5.728, 9.426], [3.365, 7.484, 7.753], [2.111, 4.739, 6.273], [2.137, 9.565, 10.682], [8.258, 4.146, 8.735], [6.875, 0.624, 7.284], [3.033, 4.495, 7.569], [9.944, 7.774, 7.838], [7.475, 0.39, 12.61], [0.129, 3.557, 11.683], [5.924, 9.937, 6.736], [8.842, 2.826, 7.983], [9.918, 9.686, 9.722], [4.935, 7.755, 5.673], [0.576, 4.932, 6.772], [10.242, 9.147, 5.643], [1.421, 8.306, 9.895], [8.5, 10.401, 9.663], [5.779, 2.667, 9.398], [5.98, 1.523, 8.277], [9.574, 7.17, 10.36], [4.462, 8.15, 11.803], [8.851, 4.376, 10.173], [9.34, 9.252, 14.742], [1.67, 0.915, 8.5], [10.326, 1.927, 6.013], [8.086, 10.448, 8.129], [2.035, 4.264, 10.009], [4.168, 6.992, 12.797], [9.631, 2.098, 17.714], [0.604, 1.022, 13.824], [2.335, 3.594, 22.688], [4.018, 1.746, 15.229], [9.34, 5.039, 21.157], [11.335, -0.021, 16.762], [7.72, 8.117, 17.313], [11.2, 6.304, 18.541], [5.806, 7.886, 18.856], [2.38, -0.141, 18.963], [7.584, 1.203, 20.682], [11.068, 0.924, 18.483], [2.329, 1.15, 22.625], [6.001, 8.599, 15.309], [4.084, 2.446, 22.264], [2.301, 7.628, 18.782], [7.585, 2.453, 22.268], [2.068, 2.336, 18.43], [5.838, 8.845, 22.684], [3.929, 1.264, 18.541], [11.082, 6.446, 20.666], [4.117, 6.728, 18.56], [9.299, 0.032, 19.089], [10.834, 7.675, 17.222], [9.194, 3.982, 17.072], [5.977, 9.24, 17.214], [7.588, 9.173, 20.871], [9.341, 8.851, 22.682], [7.711, 1.281, 18.475], [4.088, 3.917, 20.872], [2.599, 2.981, 15.562], [2.001, 8.832, 17.108], [11.085, 9.172, 20.86], [2.448, 5.158, 19.042], [4.083, 1.196, 20.676], [9.015, 3.378, 15.286], [5.838, -0.212, 21.162], [11.088, 7.7, 22.25], [2.336, -0.216, 21.149], [11.077, 1.2, 20.67], [3.178, 0.825, 13.657], [7.342, 0.317, 16.819], [2.26, 8.265, 15.238], [9.336, 1.158, 22.634], [5.838, 5.036, 21.161], [5.613, 2.86, 15.263], [4.09, 7.698, 22.254], [7.598, 6.451, 20.675], [4.092, 6.444, 20.672], [4.09, 9.169, 20.864], [5.832, 3.597, 22.692], [5.81, 0.288, 18.945], [4.16, 0.378, 16.736], [2.338, 6.403, 22.62], [5.83, 5.33, 18.831], [5.886, 4.315, 16.621], [2.548, 3.942, 17.29], [9.348, 6.407, 22.632], [7.587, 3.924, 20.878], [5.942, 5.776, 15.239], [9.336, -0.208, 21.156], [2.337, 5.031, 21.153], [7.448, 6.592, 18.581], [5.831, 1.154, 22.638], [9.301, 5.51, 19.014], [5.843, 6.404, 22.63], [9.338, 3.601, 22.689], [11.087, 3.918, 20.868], [7.799, 5.483, 16.876], [7.593, 7.701, 22.26], [11.084, 2.447, 22.26], [2.339, 8.845, 22.675], [9.142, 0.986, 15.341], [11.29, 9.132, 13.904], [11.144, 4.755, 17.16], [8.929, 5.592, 12.423], [4.431, 3.005, 17.707], [3.91, 5.482, 16.837], [7.94, 7.335, 15.124], [4.303, 7.175, 14.965], [4.085, 8.217, 17.106], [7.311, 3.118, 17.772]]}, "notes_on_the_results": {"known_limit": "Where our DFT code holds a lanthanide's 4f shell in the core, it uses pslibrary's PAW files with an added f projector. That projector was set by agreement with VASP, so a repeat in VASP isn't wholly independent. "}, "run_times": ["melt and quench of 2 cells with the learned potential PET-MAD, 64 runs (154 atoms): 1,974 to 5,751 s each on 4 vCPUs (AMD EPYC, Intel Xeon).", "r²SCAN relaxation in our DFT code, 128 runs (154 atoms): 101 to 719 s each on 16 vCPUs (AMD EPYC, Intel Xeon).", "HSE06 single point in our DFT code, 4 runs (154 atoms): 476 to 935 s each on 16 vCPUs (AMD EPYC, Intel Xeon)."]}